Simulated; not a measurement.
{"series": "exchange with a surface group, as the crystal changes (reaction: B(C₂H₅)₃(g) + NH₂* → NH(B(C₂H₅)₂)* + C₂H₆(g); face: (0001); cover of the other sites: H; other atom's group: H)", "what_changes": "the crystal", "about": "These values are gathered from the members' own records, and the series may have further members that aren't given here. A pair of members is compared in the methods that have both. The methods disagree on it if two put it in opposite orders, each by more than any stated margin, and it's otherwise too close to tell if one is within that margin. Signs are counted likewise. A percentage is null where the mean size is within the margin. Agreement between methods doesn't show that they're right.", "quantities": [{"quantity": "the barrier from the lowest earlier minimum on the surface to the saddle, in eV", "methods_and_checks": ["Plane-wave PAW DFT on slabs in the DFT code, with no zero-point terms. A learned potential proposed the structures, r²SCAN+rVV10 converged them, and any other method is a single point on those. This sort of step hasn't been checked against measurements. Where 17 of our saddles' energies from the gas were set against experiments, mostly for small molecules on silicon and metals, r²SCAN+rVV10 was off by 0.38 eV on average (70% of their mean size), and too low in 16. On the same structures the error was 0.30 eV (55%) in rev-vdW-DF2, 0.28 eV (51%) in RPBE. RPBE has no dispersion term, so can put a state that dispersion binds, as it does a large adsorbed molecule, far too high. The methods' agreement is therefore also counted without it."], "members": [{"member": "GaN, at a surface Ga atom, with one top atom in four uncovered", "note": "Its own record lists a doubt. Its barrier is out of a deeper well, in which a ligand has passed to the surface.", "r²SCAN+rVV10": 1.64, "HSE06-D3(BJ)": 1.72, "rev-vdW-DF2": 1.58, "RPBE": 1.6, "ωB97M-V": 1.88}, {"member": "InN, at a surface In atom, with one top atom in four uncovered", "note": "Its own record lists a doubt. Its barrier is out of a deeper well, in which a ligand has passed to the surface.", "r²SCAN+rVV10": 1.38, "HSE06-D3(BJ)": 1.43, "rev-vdW-DF2": 1.31, "RPBE": 1.36}], "agreement": {"margin": 0.03, "all methods but RPBE": {"on_each_member's_sign": {"agree": 2, "disagree": 0}, "on_each_pair's_order": {"agree": 1, "disagree": 0}}, "all methods": {"on_each_member's_sign": {"agree": 2, "disagree": 0}, "on_each_pair's_order": {"agree": 1, "disagree": 0}}, "HSE06-D3(BJ) against r²SCAN+rVV10": {"on_each_member's_sign": {"agree": 2, "disagree": 0}, "on_each_pair's_order": {"agree": 1, "disagree": 0}, "mean_difference": 0.065, "mean_absolute_difference_as_percent_of_the_mean_size": 4.3, "mean_absolute_difference_in_changes_between_members_as_percent_of_their_mean_size": 11.5}, "rev-vdW-DF2 against r²SCAN+rVV10": {"on_each_member's_sign": {"agree": 2, "disagree": 0}, "on_each_pair's_order": {"agree": 1, "disagree": 0}, "mean_difference": -0.065, "mean_absolute_difference_as_percent_of_the_mean_size": 4.3, "mean_absolute_difference_in_changes_between_members_as_percent_of_their_mean_size": 3.8}, "RPBE against r²SCAN+rVV10": {"on_each_member's_sign": {"agree": 2, "disagree": 0}, "on_each_pair's_order": {"agree": 1, "disagree": 0}, "mean_difference": -0.03, "mean_absolute_difference_as_percent_of_the_mean_size": 2.0, "mean_absolute_difference_in_changes_between_members_as_percent_of_their_mean_size": 7.7}}}, {"quantity": "the largest rise on the whole way from the reactants to the products, any desorption included, in eV", "methods_and_checks": ["Plane-wave PAW DFT on slabs in the DFT code, with no zero-point terms. A learned potential proposed the structures, r²SCAN+rVV10 converged them, and any other method is a single point on those. This sort of step hasn't been checked against measurements. Where 17 of our saddles' energies from the gas were set against experiments, mostly for small molecules on silicon and metals, r²SCAN+rVV10 was off by 0.38 eV on average (70% of their mean size), and too low in 16. On the same structures the error was 0.30 eV (55%) in rev-vdW-DF2, 0.28 eV (51%) in RPBE. RPBE has no dispersion term, so can put a state that dispersion binds, as it does a large adsorbed molecule, far too high. The methods' agreement is therefore also counted without it."], "members": [{"member": "GaN, at a surface Ga atom, with one top atom in four uncovered", "note": "Its own record lists a doubt. Its barrier is out of a deeper well, in which a ligand has passed to the surface.", "r²SCAN+rVV10": 1.64, "HSE06-D3(BJ)": 1.72, "rev-vdW-DF2": 1.58, "RPBE": 1.6, "ωB97M-V": 1.88}, {"member": "InN, at a surface In atom, with one top atom in four uncovered", "note": "Its own record lists a doubt. Its barrier is out of a deeper well, in which a ligand has passed to the surface.", "r²SCAN+rVV10": 1.38, "HSE06-D3(BJ)": 1.43, "rev-vdW-DF2": 1.31, "RPBE": 1.36}], "agreement": {"margin": 0.03, "all methods but RPBE": {"on_each_member's_sign": {"agree": 2, "disagree": 0}, "on_each_pair's_order": {"agree": 1, "disagree": 0}}, "all methods": {"on_each_member's_sign": {"agree": 2, "disagree": 0}, "on_each_pair's_order": {"agree": 1, "disagree": 0}}, "HSE06-D3(BJ) against r²SCAN+rVV10": {"on_each_member's_sign": {"agree": 2, "disagree": 0}, "on_each_pair's_order": {"agree": 1, "disagree": 0}, "mean_difference": 0.065, "mean_absolute_difference_as_percent_of_the_mean_size": 4.3, "mean_absolute_difference_in_changes_between_members_as_percent_of_their_mean_size": 11.5}, "rev-vdW-DF2 against r²SCAN+rVV10": {"on_each_member's_sign": {"agree": 2, "disagree": 0}, "on_each_pair's_order": {"agree": 1, "disagree": 0}, "mean_difference": -0.065, "mean_absolute_difference_as_percent_of_the_mean_size": 4.3, "mean_absolute_difference_in_changes_between_members_as_percent_of_their_mean_size": 3.8}, "RPBE against r²SCAN+rVV10": {"on_each_member's_sign": {"agree": 2, "disagree": 0}, "on_each_pair's_order": {"agree": 1, "disagree": 0}, "mean_difference": -0.03, "mean_absolute_difference_as_percent_of_the_mean_size": 2.0, "mean_absolute_difference_in_changes_between_members_as_percent_of_their_mean_size": 7.7}}}, {"quantity": "the saddle's energy from the gas, in eV", "methods_and_checks": ["Plane-wave PAW DFT on slabs in the DFT code, with no zero-point terms. A learned potential proposed the structures, r²SCAN+rVV10 converged them, and any other method is a single point on those. This sort of step hasn't been checked against measurements. Where 17 of our saddles' energies from the gas were set against experiments, mostly for small molecules on silicon and metals, r²SCAN+rVV10 was off by 0.38 eV on average (70% of their mean size), and too low in 16. On the same structures the error was 0.30 eV (55%) in rev-vdW-DF2, 0.28 eV (51%) in RPBE. RPBE has no dispersion term, so can put a state that dispersion binds, as it does a large adsorbed molecule, far too high. The methods' agreement is therefore also counted without it."], "members": [{"member": "GaN, at a surface Ga atom, with one top atom in four uncovered", "note": "Its own record lists a doubt. Its barrier is out of a deeper well, in which a ligand has passed to the surface.", "r²SCAN+rVV10": -0.35, "HSE06-D3(BJ)": -0.44, "rev-vdW-DF2": -0.13, "RPBE": 1.4, "ωB97M-V": -0.25}, {"member": "InN, at a surface In atom, with one top atom in four uncovered", "note": "Its own record lists a doubt. Its barrier is out of a deeper well, in which a ligand has passed to the surface.", "r²SCAN+rVV10": -0.37, "HSE06-D3(BJ)": -0.53, "rev-vdW-DF2": -0.28, "RPBE": 0.81}], "agreement": {"margin": 0.03, "all methods but RPBE": {"on_each_member's_sign": {"agree": 2, "disagree": 0}, "on_each_pair's_order": {"agree": 0, "disagree": 0, "too_close_to_tell": 1}}, "all methods": {"on_each_member's_sign": {"agree": 0, "disagree": 2}, "on_each_pair's_order": {"agree": 0, "disagree": 0, "too_close_to_tell": 1}}, "HSE06-D3(BJ) against r²SCAN+rVV10": {"on_each_member's_sign": {"agree": 2, "disagree": 0}, "on_each_pair's_order": {"agree": 0, "disagree": 0, "too_close_to_tell": 1}, "mean_difference": -0.125, "mean_absolute_difference_as_percent_of_the_mean_size": 34.7, "mean_absolute_difference_in_changes_between_members_as_percent_of_their_mean_size": null}, "rev-vdW-DF2 against r²SCAN+rVV10": {"on_each_member's_sign": {"agree": 2, "disagree": 0}, "on_each_pair's_order": {"agree": 0, "disagree": 0, "too_close_to_tell": 1}, "mean_difference": 0.155, "mean_absolute_difference_as_percent_of_the_mean_size": 43.1, "mean_absolute_difference_in_changes_between_members_as_percent_of_their_mean_size": null}, "RPBE against r²SCAN+rVV10": {"on_each_member's_sign": {"agree": 0, "disagree": 2}, "on_each_pair's_order": {"agree": 0, "disagree": 0, "too_close_to_tell": 1}, "mean_difference": 1.47, "mean_absolute_difference_as_percent_of_the_mean_size": 406.9, "mean_absolute_difference_in_changes_between_members_as_percent_of_their_mean_size": null}}}, {"quantity": "the adsorption energy, in eV", "methods_and_checks": ["Plane-wave PAW DFT on slabs in the DFT code, with no zero-point terms. A learned potential proposed the structures, r²SCAN+rVV10 converged them, and any other method is a single point on those. This sort of step hasn't been checked against measurements. Where 17 of our saddles' energies from the gas were set against experiments, mostly for small molecules on silicon and metals, r²SCAN+rVV10 was off by 0.38 eV on average (70% of their mean size), and too low in 16. On the same structures the error was 0.30 eV (55%) in rev-vdW-DF2, 0.28 eV (51%) in RPBE. RPBE has no dispersion term, so can put a state that dispersion binds, as it does a large adsorbed molecule, far too high. The methods' agreement is therefore also counted without it."], "members": [{"member": "GaN, at a surface Ga atom, with one top atom in four uncovered", "note": "Its own record lists a doubt. In its adsorbed state a bond of the surface's own has already changed. Its barrier is out of a deeper well, in which a ligand has passed to the surface.", "r²SCAN+rVV10": -1.12, "HSE06-D3(BJ)": -1.3, "rev-vdW-DF2": -0.98, "RPBE": 0.32, "ωB97M-V": -1.18}, {"member": "InN, at a surface In atom, with one top atom in four uncovered", "note": "Its own record lists a doubt. In its adsorbed state a bond of the surface's own has already changed. Its barrier is out of a deeper well, in which a ligand has passed to the surface.", "r²SCAN+rVV10": -1.11, "HSE06-D3(BJ)": -1.28, "rev-vdW-DF2": -0.99, "RPBE": 0.2}], "agreement": {"margin": 0.03, "all methods but RPBE": {"on_each_member's_sign": {"agree": 2, "disagree": 0}, "on_each_pair's_order": {"agree": 0, "disagree": 0, "too_close_to_tell": 1}}, "all methods": {"on_each_member's_sign": {"agree": 0, "disagree": 2}, "on_each_pair's_order": {"agree": 0, "disagree": 0, "too_close_to_tell": 1}}, "HSE06-D3(BJ) against r²SCAN+rVV10": {"on_each_member's_sign": {"agree": 2, "disagree": 0}, "on_each_pair's_order": {"agree": 0, "disagree": 0, "too_close_to_tell": 1}, "mean_difference": -0.175, "mean_absolute_difference_as_percent_of_the_mean_size": 15.7, "mean_absolute_difference_in_changes_between_members_as_percent_of_their_mean_size": null}, "rev-vdW-DF2 against r²SCAN+rVV10": {"on_each_member's_sign": {"agree": 2, "disagree": 0}, "on_each_pair's_order": {"agree": 0, "disagree": 0, "too_close_to_tell": 1}, "mean_difference": 0.13, "mean_absolute_difference_as_percent_of_the_mean_size": 11.7, "mean_absolute_difference_in_changes_between_members_as_percent_of_their_mean_size": null}, "RPBE against r²SCAN+rVV10": {"on_each_member's_sign": {"agree": 0, "disagree": 2}, "on_each_pair's_order": {"agree": 0, "disagree": 0, "too_close_to_tell": 1}, "mean_difference": 1.38, "mean_absolute_difference_as_percent_of_the_mean_size": 123.3, "mean_absolute_difference_in_changes_between_members_as_percent_of_their_mean_size": null}}}, {"quantity": "the reaction energy, in eV", "methods_and_checks": ["Plane-wave PAW DFT on slabs in the DFT code, with no zero-point terms. A learned potential proposed the structures, r²SCAN+rVV10 converged them, and any other method is a single point on those. This sort of step hasn't been checked against measurements. Where 17 of our saddles' energies from the gas were set against experiments, mostly for small molecules on silicon and metals, r²SCAN+rVV10 was off by 0.38 eV on average (70% of their mean size), and too low in 16. On the same structures the error was 0.30 eV (55%) in rev-vdW-DF2, 0.28 eV (51%) in RPBE. RPBE has no dispersion term, so can put a state that dispersion binds, as it does a large adsorbed molecule, far too high. The methods' agreement is therefore also counted without it."], "members": [{"member": "GaN, at a surface Ga atom, with one top atom in four uncovered", "note": "Its own record lists a doubt. Its barrier is out of a deeper well, in which a ligand has passed to the surface.", "r²SCAN+rVV10": -1.62, "HSE06-D3(BJ)": -1.7, "rev-vdW-DF2": -1.48, "RPBE": -0.88, "ωB97M-V": -1.69}, {"member": "InN, at a surface In atom, with one top atom in four uncovered", "note": "Its own record lists a doubt. Its barrier is out of a deeper well, in which a ligand has passed to the surface.", "r²SCAN+rVV10": -1.38, "HSE06-D3(BJ)": -1.5, "rev-vdW-DF2": -1.29, "RPBE": -0.79}], "agreement": {"margin": 0.03, "all methods but RPBE": {"on_each_member's_sign": {"agree": 2, "disagree": 0}, "on_each_pair's_order": {"agree": 1, "disagree": 0}}, "all methods": {"on_each_member's_sign": {"agree": 2, "disagree": 0}, "on_each_pair's_order": {"agree": 1, "disagree": 0}}, "HSE06-D3(BJ) against r²SCAN+rVV10": {"on_each_member's_sign": {"agree": 2, "disagree": 0}, "on_each_pair's_order": {"agree": 1, "disagree": 0}, "mean_difference": -0.1, "mean_absolute_difference_as_percent_of_the_mean_size": 6.7, "mean_absolute_difference_in_changes_between_members_as_percent_of_their_mean_size": 16.7}, "rev-vdW-DF2 against r²SCAN+rVV10": {"on_each_member's_sign": {"agree": 2, "disagree": 0}, "on_each_pair's_order": {"agree": 1, "disagree": 0}, "mean_difference": 0.115, "mean_absolute_difference_as_percent_of_the_mean_size": 7.7, "mean_absolute_difference_in_changes_between_members_as_percent_of_their_mean_size": 20.8}, "RPBE against r²SCAN+rVV10": {"on_each_member's_sign": {"agree": 2, "disagree": 0}, "on_each_pair's_order": {"agree": 1, "disagree": 0}, "mean_difference": 0.665, "mean_absolute_difference_as_percent_of_the_mean_size": 44.3, "mean_absolute_difference_in_changes_between_members_as_percent_of_their_mean_size": 62.5}}}]}